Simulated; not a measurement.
{"series": "CH3C(CH)NH*, on the clean faces of conductors", "what_changes": "the face", "about": "These values are gathered from the members' own records, and the series may have further members that aren't given here. A pair of members is compared in the methods that have both. The methods disagree on it if two put it in opposite orders, each by more than any stated margin, and it's otherwise too close to tell if one is within that margin. Signs are counted likewise. A percentage is null where the mean size is within the margin. Agreement between methods doesn't show that they're right.", "quantities": [{"quantity": "the energy of 3 CH4(g) + NH3(g) → CH3C(CH)NH* + 5 H2(g), in eV", "methods_and_checks": ["Plane-wave PAW DFT. rev-vdW-DF2 made the structures and vibrations, from starts that learned potentials proposed, and r²SCAN+rVV10, optB88-vdW and RPBE are single points on those structures. optB88-vdW is close kin to rev-vdW-DF2, so their agreement shows little, and RPBE has no dispersion, so it binds large fragments too weakly. A star marks what is adsorbed. Each fragment is alone in its cell on a clean face, where a film that grows is crowded and rough. Energies are electronic, with no zero-point energy unless they say so. Against 9 binding energies of H, O and small molecules on Ru, Rh and Ir, derived from measurements, the mean absolute error was 0.33 eV (29% of the mean size) in rev-vdW-DF2, 0.49 (43%) in r²SCAN+rVV10, 0.33 (29%) in optB88-vdW and 0.29 (25%) in RPBE. In rev-vdW-DF2, all of them were too strong. RPBE's error is mostly that of NH₃ and two alkanes, which it binds too weakly or not at all. In rev-vdW-DF2, 7 differences between them of over 0.2 eV (0.61 on average) were 25% off, and 100% had the right sign. So rev-vdW-DF2 missed our pass mark (0.2 eV and 25%, with differences under 50% off and 85% right in sign). Trends between faces are barely tested. No measured case had a halogen, a precursor or a large ligand, or was on Mo or a compound."], "members": [{"member": "CoSi₂(111)", "rev-vdW-DF2": 2.09, "r²SCAN+rVV10": 2.27, "optB88-vdW": 2.08, "RPBE": 3.3}, {"member": "NiAl(110)", "rev-vdW-DF2": 2.67, "r²SCAN+rVV10": 2.97, "optB88-vdW": 2.57, "RPBE": 3.92}], "agreement": {"margin": 0.05, "all methods but RPBE": {"on_each_member's_sign": {"agree": 2, "disagree": 0}, "on_each_pair's_order": {"agree": 1, "disagree": 0}}, "all methods": {"on_each_member's_sign": {"agree": 2, "disagree": 0}, "on_each_pair's_order": {"agree": 1, "disagree": 0}}, "r²SCAN+rVV10 against rev-vdW-DF2": {"on_each_member's_sign": {"agree": 2, "disagree": 0}, "on_each_pair's_order": {"agree": 1, "disagree": 0}, "mean_difference": 0.24, "mean_absolute_difference_as_percent_of_the_mean_size": 10.1, "mean_absolute_difference_in_changes_between_members_as_percent_of_their_mean_size": 20.7}, "optB88-vdW against rev-vdW-DF2": {"on_each_member's_sign": {"agree": 2, "disagree": 0}, "on_each_pair's_order": {"agree": 1, "disagree": 0}, "mean_difference": -0.055, "mean_absolute_difference_as_percent_of_the_mean_size": 2.3, "mean_absolute_difference_in_changes_between_members_as_percent_of_their_mean_size": 15.5}, "RPBE against rev-vdW-DF2": {"on_each_member's_sign": {"agree": 2, "disagree": 0}, "on_each_pair's_order": {"agree": 1, "disagree": 0}, "mean_difference": 1.23, "mean_absolute_difference_as_percent_of_the_mean_size": 51.7, "mean_absolute_difference_in_changes_between_members_as_percent_of_their_mean_size": 6.9}}}]}